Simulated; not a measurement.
{"formula": "Tm6Co2Ga", "space_group": "Immm", "property": "Bader charges", "method": {"name": "r²SCAN, with Bader's analysis of the density", "program": "our DFT code", "known_error": "In our tests on ten compounds of lanthanides with 4f in the core, our DFT code's charge on the lanthanide was 0.03 to 0.08 e higher than VASP's, and no other element's differed by more."}, "notes": ["Sites are numbered by element in the order of the structure's list, and are given only where an element's atoms differ by 0.05 e or more.", "A Bader charge is not an oxidation state: in a salt it's usually smaller, and in an alloy it also counts how the atoms share the space.", "Our own script averages the atoms' charges, and gives any maximum of the density on a bond between two like atoms of a non-metal or metalloid to those atoms.", "The remaining notes are on the crystal's structure and ground state.", "Tm is calculated as trivalent, with its 4f electrons held in the core, so their moment and levels are left out. Its PAW file is pslibrary's, regenerated with an added f projector that was set by agreement with VASP.", "r²SCAN puts the magnetic metals Cr, Fe and Co too low in energy beside many of their compounds, so one that has been made can seem unstable, most of all where that element is among its competing phases."], "caution": "Some of these results are doubtful; see the notes after them.", "structure": {"cell": {"a": 9.055, "b": 9.369, "c": 9.61}, "sites": [["Tm", "8l", 0, 0.3025, 0.2389], ["Tm", "8m", 0.1886, 0, 0.1726], ["Tm", "8n", 0.2803, 0.3196, 0], ["Co", "4g", 0, 0.1609, 0], ["Co", "4i", 0, 0, 0.3855], ["Ga", "2b", 0, 0.5, 0.5], ["Ga", "2d", 0.5, 0, 0.5]], "relaxed_in": "r²SCAN", "starting_structure": "a calculated one from the Materials Project"}, "values": {"mean_charges_e": null}, "ground_state": {"method": "r²SCAN", "program": "our DFT code", "energy_above_hull_meV_per_atom": 10, "magnetic_order_without_4f_moments": "antiferromagnetic"}, "notes_on_the_results": {"notes": ["A run for this analysis departs from the ground state's: a moment differs by 0.68 μB. So one of the two isn't converged, or they are in different states. For that reason its figures, which follow, don't count as the crystal's values.", "Bader charges, in e, as each element's mean: Tm +0.99, Co −1.94 and Ga −2.09.", "Where an element's atoms differ, their charges by site are: Tm1 +0.84, Tm2 +1.06, Tm3 +1.08, Ga1 −2.24 and Ga2 −1.94.", "The atoms' regions have mean volumes, in Å³, of: Tm 20.5, Co 23.7 and Ga 33.7.", "The remaining notes are on the crystal's structure and ground state.", "DFT often gives a metal weak moments, outside its 4f shells, that the real one lacks, so this one's may not be real."]}, "run_times": {"this_property": ["Our DFT code, r²SCAN single point with Bader charges (36 atoms, 108 k-points, spin-polarised): 7.6 min on 16 vCPUs (AMD EPYC)."]}}